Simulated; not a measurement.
{"formula": "GaAsO4", "space_group": "I4_1md", "property": "effective masses", "method": {"name": "r²SCAN without spin–orbit coupling or phonons, as the bare bands' conductivity masses, averaged over each edge's carriers at 300 K", "program": "The DFT code and BoltzTraP2 26.3.1"}, "notes": ["A carrier's mass is the harmonic mean over directions.", "The distance to the next band is the least at one k-point, among the states within 0.1 eV of the edge.", "The remaining notes are on the crystal's structure and ground state.", "The gap in r²SCAN is typically 20 to 30% too narrow, by our tests."], "caution": "Some of these results are doubtful; see the notes after them.", "values": {"electron_mass_mₑ": 0.27, "electron_masses_by_direction_mₑ": {"in the ab plane": 0.28, "along c": 0.26}, "electron_density_of_states_mass_mₑ": 0.27, "effective_density_of_conduction_states_at_300_K_per_cm3": 3.4e+18, "conduction_bottom_at": "Γ", "distance_to_the_next_conduction_band_eV": 3.68, "hole_mass_mₑ": 1.5, "hole_masses_by_direction_mₑ": {"in the ab plane": 1.3, "along c": 2.3}, "hole_density_of_states_mass_mₑ": 1.5, "effective_density_of_valence_states_at_300_K_per_cm3": 4.7e+19, "valence_top_at": "Γ", "distance_to_the_next_valence_band_eV": 0.48}, "structure": {"cell": {"a": 6.282, "c": 5.801}, "sites": [["Ga", "4a", 0, 0, 0], ["As", "4a", 0, 0, 0.4821], ["O", "8b", 0, 0.1904, 0.7291], ["O", "8b", 0, 0.1931, 0.2603]], "relaxed_in": "r²SCAN", "starting_structure": "a calculated one from the Open Quantum Materials Database"}, "ground_state": {"method": "r²SCAN", "program": "dft", "energy_above_hull_meV_per_atom": 54, "magnetic_order": "none"}, "notes_on_the_results": {"notes": ["The gap of these bands, 1.17 eV, is well under HSE06's with spin–orbit coupling, 2.39, so a light band's mass is probably too light.", "The remaining notes are on the crystal's structure and ground state.", "The crystal lies 54 meV per atom above another structure of this formula, a measured one (COD 1518033) in space group P3_121."], "on_the_method": {"known_error": "These bands' gap is far from HSE06's, which our tests don't cover, and a light band's mass can then be off by a factor of two or more."}}, "run_times": {"this_property": ["r²SCAN single point with band energies, 4 runs (12 atoms, 72 k-points): from 12 s (bands at 46 k-points) to 16 s (bands at 40 k-points) on 4 vCPUs (Intel Xeon), summing to 57 s.", "r²SCAN single point with band energies, 2 runs (12 atoms, 72 k-points, bands at 320 k-points): 10 to 18 s each on 16 vCPUs.", "BoltzTraP2, band interpolation and Boltzmann transport (12 atoms, 2 bands, 191 irreducible k-points): 11 s on 4 vCPUs (Intel Xeon).", "Together these used 12 vCPU-minutes."]}}